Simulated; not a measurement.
{"formula": "Ca4AuInN2", "space_group": "Amm2", "property": "plasma frequency and Fermi velocity", "method": {"name": "r²SCAN", "program": "The DFT code and BoltzTraP2 26.3.1", "known_error": "In our tests on 28 metals, its plasma frequencies missed the measured ones by 13% in the median and were mostly too high, most of all in the magnets Fe and FeSn, at 1.7 and 2.6 times the measured."}, "notes": ["BoltzTraP2 interpolated the bands from 1410 irreducible k-points. The sums over the Fermi surface are at 300 K, without spin–orbit coupling. The plasma frequency is Drude's, unscreened. All electrons are taken to have one mean free path λ, which isn't calculated. Correlations that make electrons heavier are left out."], "structure": {"cell": {"a": 4.957, "b": 3.532, "c": 19.15}, "sites": [["Ca", "2a", 0, 0, 0], ["Ca", "2a", 0, 0, 0.1682], ["Ca", "2b", 0.5, 0, 0.3961], ["Ca", "2b", 0.5, 0, 0.565], ["Au", "2a", 0, 0, 0.814], ["In", "2b", 0.5, 0, 0.7492], ["N", "2a", 0, 0, 0.5855], ["N", "2b", 0.5, 0, 0.979]], "relaxed_in": "r²SCAN", "starting_structure": "a calculated one from the Open Quantum Materials Database"}, "values": {"plasma_frequency_eV": 2.16, "rms_fermi_velocity_1e5_m_per_s": 4.0, "resistivity_times_mean_free_path_1e-16_ohm_m2": 51.5, "lowest_plasma_frequency_eV": 0.48, "highest_plasma_frequency_eV": 3.01, "resistivity_times_mean_free_path_along_best_axis_1e-16_ohm_m2": 31.1, "resistivity_times_mean_free_path_along_worst_axis_1e-16_ohm_m2": 424}, "ground_state": {"method": "r²SCAN", "program": "dft", "energy_above_hull_meV_per_atom": 30, "magnetic_order": "none"}, "notes_on_the_results": {"notes": ["The plasma frequency is 3.01 eV along b, 2.18 along a and 0.48 along c, with a root mean square of 2.16. On their own k-mesh, these sums have 0.23 states per eV and atom at the Fermi level.", "The resistivity times λ is 31.1 × 10⁻¹⁶ Ω m² along b, 42.1 along a and 424 along c, with a harmonic mean of 51.5."]}, "run_times": {"this_property": ["r²SCAN single point with band energies (8 atoms, 336 k-points, bands at 96 k-points): 27 s on 4 vCPUs (AMD EPYC).", "r²SCAN single point with band energies, 6 runs (8 atoms, 336 k-points): from 9 s (bands at 239 k-points) to 38 s (bands at 1,410 k-points) on 16 vCPUs (AMD EPYC), summing to 1.9 min.", "BoltzTraP2, band interpolation and Boltzmann transport, 4 runs (8 atoms, 3 bands): from 3 s (96 irreducible k-points) to 10 s (1,410 irreducible k-points) on 4 vCPUs (Intel Xeon), summing to 21 s.", "Together these used 34 vCPU-minutes."]}}